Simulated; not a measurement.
{"formula": "Ta4C3N", "space_group": "Pm-3m", "property": "dilute substitutional solute", "of": {"solute": "Ge"}, "method": {"name": "r²SCAN supercell, relaxed in a fixed cell and corrected for its strain", "program": "dft", "known_error": "In pure non-magnetic metals, plain r²SCAN missed 22 measured heats of solution by 0.13 eV on average and up to 0.5, 32 changes of volume by 0.6 Å³ and up to 3.8, with transition metals' the worst, and 18 bindings with a vacancy by 0.07 eV and up to 0.2, and all three heats at saturation were 0.3 to 0.7 eV too high; no compound was checked."}, "notes": ["One atom of Ge took the place of one of Ta or N or C in a supercell of 72 atoms that repeats every 9.9 Å, and the atoms were relaxed in the fixed cell. Each of four unlike sites was calculated.", "No site between the atoms was calculated. Each relaxation kept its starting symmetry, so a lower form with less would have been missed. Zero-point motion and the entropy of vibrations are left out.", "An element's sites are numbered in the order in which the structure lists them.", "The values leave out spin–orbit coupling."], "values": {"replaces": "Ta", "site": ["Ta", "3c", 0, 0.5, 0.5], "heat_of_solution_from_its_element_eV": 2.8, "chemical_potential_of_the_replaced_atom_for_that_heat_from_its_element_eV": -1.38, "heat_of_solution_at_saturation_eV": 2.8, "change_of_volume_Å3_per_solute_atom": 0.5, "strongest_binding_with_a_neighbouring_vacancy_that_is_not_rare_at_that_chemical_potential_eV": -0.01, "that_vacancy_is_of": "C"}, "structure": {"cell": {"a": 4.445}, "sites": [["Ta", "1a", 0, 0, 0], ["Ta", "3c", 0, 0.5, 0.5], ["C", "3d", 0.5, 0, 0], ["N", "1b", 0.5, 0.5, 0.5]], "relaxed_in": "r²SCAN", "starting_structure": "an ordered model of a disordered alloy, made by putting other elements into a structure from the Materials Project or the Crystallography Open Database and relaxing it with the learned potential PET-OMat"}, "ground_state": {"method": "r²SCAN", "program": "dft", "energy_above_hull_meV_per_atom": 81, "magnetic_order": "none"}, "notes_on_the_results": {"notes": ["Its heat of solution on Ta2 is 2.80 eV, counted from Ge (space group Fd-3m). That is for the growth of the host that favours the solute most, with a chemical potential, counted from the element at 0 K, of −1.38 eV for Ta, in equilibrium with elemental C and solid TaN from the Materials Project. It would be 3.48 eV on Ta1, 3.86 eV on N and 4.11 eV on C, in the growth that favours each. So those differences aren't site preferences. In a growth in which the host is poorest in Ta, the Ge prefers the site of Ta2 to that of N by 1.42 eV. In a growth in which the host is poorest in N, the Ge prefers the site of Ta2 to that of N by 0.71 eV. In a growth in which the host is poorest in C, the Ge prefers the site of Ta2 to that of N by 0.71 eV. None of the compounds of Ge that were calculated would form first in that growth, so the heat at saturation is the same. The higher that is, the less dissolves. The host lies 81 meV per atom above its competing phases, which set the chemical potentials. Its own atoms' are on average that much higher, and one element's may be several times that, which would shift the heats.", "Relaxing moves the nearest atoms: 4 C by 0.06 Å inwards on average; 2 N by 0.03 Å inwards on average. By the cell's stress and the host's bulk modulus, each atom of Ge would swell the crystal by 0.5 Å³, or 4% of a mean atom's volume. No moment was put on the solute.", "Its binding energy with a vacancy of C at 2.22 Å is −0.01 eV, which is too little to tell from none. There the Ge, which is on Ta2, moves 0.47 Å towards the empty site, which is 21% of the way. With other neighbours it is −0.01 eV for N at 2.22 Å, −0.20 eV for Ta1 at 3.14 Å and −0.24 eV for Ta2 at 3.14 Å. Each is counted from the solute and the vacancy in cells of their own, with every cell corrected for its strain. A lone vacancy takes 0.15 eV on Ta2, 0.26 eV on N, 0.37 eV on C and 1.62 eV on Ta1, in the growth for which the heat of solution is given. A kind that takes over 0.3 eV more than the cheapest is rare, and its binding doesn't count."]}, "run_times": {"this_property": ["Choice of a supercell: 2 s on 16 vCPUs (AMD EPYC).", "r²SCAN single point, 3 runs (8 atoms, 1,458 k-points): 8 to 10 s each on 4 vCPUs (AMD EPYC), summing to 27 s.", "r²SCAN single point, 24 runs: from 26 s (71 atoms, 3×3×3 k-mesh, spin-polarised) to 6.3 min (71 atoms, 162 k-points) on 16 vCPUs, summing to 56 min.", "r²SCAN relaxation in a fixed cell, 24 runs (3×3×3 k-mesh): from 25 s (72 atoms, 5 steps) to 2.5 min (71 atoms, 8 steps) on 16 vCPUs, summing to 28 min.", "Together these used 22 vCPU-hours.", "Its runs, timed or not, include those on the perfect crystal, but not any shared ones behind its elements' energies and its competing phases."]}}